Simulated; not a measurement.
{"property": "adsorption energy", "adsorbate": "AlMe2Cl", "adsorbate_name": "chlorodimethylaluminium", "adsorbate_formula": "C2H6AlCl", "surface": "TiN(111), with a full layer of F in the places of the next N", "series": ["Adsorption of the methylaluminium chlorides on TiN(111), with a full layer of F in the places of the next N, changing the number of Cl", "Adsorption of compounds of Al on TiN(111), with a full layer of F in the places of the next N, changing the ligands", "Adsorption of AlMe2Cl on TiN(111), changing how the surface is ended"], "definition": "The energy of the slab with one adsorbate, less those of the relaxed clean slab and the free adsorbate, so that a negative one means binding. It has no zero-point, thermal or spin–orbit term.", "method": "Plane-wave PAW DFT, with a dipole correction and Gaussian smearing of 0.2 eV, extrapolated to none. r²SCAN+rVV10 relaxed the slabs at a cutoff of 570 eV with a shifted 2×2 mesh, and their energies are single points with a shifted 3×3 mesh. rev-vdW-DF2 and vdW-DF2 each relaxed the lowest structure and its references again, with no search of its own (so a looser form may be lower in it) and with the slab scaled to its own lattice, at 510 eV (570 for vdW-DF2). The free adsorbate is in a box, at Γ with 0.01 eV of smearing, relaxed from a conformer that the learned potential OrbMol chose. The DFT code's cutoffs are the middle of a smooth edge, and its single points have its search for lower electronic states. The slab's runs have no spin.", "slab": "The slab was cut from the bulk crystal, with 7 atomic layers, of which 4 are Ti. The lowest 3 are held at the bulk's places. A held layer of O covers its back. Its cell has 48 Ti, 36 N, 12 F and 12 O, and one adsorbate on one side, which is 1.08 per nm².", "search": "The learned potential PET-MAD with D3 and another learned potential proposed poses from 240 starts and 48 further moves. DFT took a few steps in 10 trials, and went on to relax 4. The search was for the whole molecule, and didn't look for its reactions, whose products may lie much lower. Starts were put in contact, so a barrier may lie between the gas and a structure here.", "known_errors": "This sort of face wasn't checked against measurements. On others r²SCAN+rVV10 mostly bound small adsorbates too strongly, with mean errors of 23% for atoms, radicals and CO on bare metals, 31% for other molecules there and 41% on bare conducting compounds. Against the RPA on its own structures, on Cu, Ru, Mo and TiN, r²SCAN+rVV10 bound molecules more strongly by 0.42 eV on average (44%, in 38 cases), and atoms and radicals by 0.45 eV (12%, in 17). rev-vdW-DF2 did so by 21% and 13%. In 70 random cases, two searches that were at least as thorough as this one differed by over 0.05 eV in five (by up to 1.2 eV, or about 50%), and in a sixth only one of them found a minimum with the molecule whole. So a lower structure is missed in a few per cent or more. In 25 cases, 1.3 to 2 times the area moved the energy by 0.02 eV on average (1%), and 0.19 at most. On ten metallic faces two more held layers moved CO's and O's energies by 0.06 eV on average (2%), and by 0.13 at most.", "notes": ["The full, ordered layer is an idealised ending.", "The energies count from a single molecule, but its vapour can be largely dimers or larger clusters, from which it would bind less strongly."], "adsorption_energy_eV": {"r²SCAN+rVV10": -0.58, "rev-vdW-DF2": -0.44, "vdW-DF2": -0.49}, "agreement": "The 3 functionals agree on the sign. They span 0.14 eV, or 24% of r²SCAN+rVV10's value.", "the_same_from_half_of_[AlMe2Cl]2_eV": {"r²SCAN+rVV10": 0.14, "rev-vdW-DF2": 0.21, "vdW-DF2": 0.03}, "log10_of_the_desorption_rate_per_s": {"about": "Only an estimate, which takes the binding energy for the barrier. Its prefactor of 1e16 per second is assumed, and could be off by two or three powers of ten. Each 0.1 eV of error in the energy is about another, and r²SCAN+rVV10 mostly binds too strongly, so the true rate is probably higher, and may lie outside the range. A reaction may come first.", "150 °C": {"r²SCAN+rVV10": 9, "range_over_the_functionals": [9, 11]}, "300 °C": {"r²SCAN+rVV10": 11, "range_over_the_functionals": [11, 12]}}, "in_r²SCAN+rVV10": {"geometry": {"about": "A bond here is a distance within 0.4 Å of the sum of two covalent radii, or 0.3 Å with H.", "binding": "Its Al is bonded to 1 F of the surface.", "bonds_to_the_surface": {"adsorbate Al (which had bonds to 2 C and 1 Cl) to surface F (which had bonds to 3 Ti)": {"ang": [2.12], "bond_index_ICOBI": [0.22]}}, "height_of_its_lowest_Al_over_the_outermost_F_ang": 2.37, "its_most_changed_bonds_free_and_adsorbed_ang": {"Al–Cl": [[2.112, 2.14]]}, "angles_free_and_adsorbed_deg": {"at its bonded Al": [[116.4, 116.5, 127.1], [114.4, 115.6, 122.4]]}, "largest_move_in_the_slab_but_for_H_ang": {"F": 0.26}, "shortest_distance_to_its_periodic_images_ang": 5.68}, "parts_of_the_energy_eV": {"straining_the_slab": 0.15, "straining_the_adsorbate": 0.14, "between_its_periodic_images_without_the_slab": -0.01, "joining_the_two_in_those_shapes": -0.86}, "rVV10's_term_within_the_whole_eV": -0.36, "bader_charges_e": {"net_on_the_adsorbate's_atoms": 0.06, "at_its_closest_bonds_before_and_after": {"adsorbate Al (which had bonds to 2 C and 1 Cl)": [2.36, 2.41], "surface F (which had bonds to 3 Ti)": [-0.79, -0.87]}}, "dipole_of_the_free_adsorbate_debye": 2.09, "work_function_clean_and_covered_eV": [4.33, 5.09], "other_relaxed_structures": [{"binding": "Its Al is near enough to the surface's F for a long or partial bond.", "closest_bonds": ["adsorbate Al (which had bonds to 2 C and 1 Cl) to surface F (which had bonds to 3 Ti), 2.32 Å"], "energy_from_the_same_zero_eV": -0.52}], "structure": {"about": "In Å, from the slab's nearest atom, with z along the outward normal.", "cell_ang": [[10.347, 0.0, 0.0], [-5.174, 8.961, 0.0], [0.0, 0.0, 30.0]], "adsorbate": ["Al 0.08 0.07 2.12", "C 0.63 1.90 2.48", "H -0.15 2.64 2.27", "H 1.54 2.21 1.97", "H 0.84 1.97 3.55", "C 1.25 -1.45 2.46", "H 2.30 -1.24 2.25", "H 0.97 -2.37 1.94", "H 1.19 -1.68 3.53", "Cl -2.01 -0.29 2.38"], "nearest_atoms_of_the_slab": ["F 0.00 0.00 0.00", "F -0.06 -3.06 -0.26", "F 2.51 1.44 -0.27", "F -0.06 2.93 -0.28", "F 2.53 -1.54 -0.35", "F -2.69 -1.57 -0.30", "F -2.66 1.46 -0.34", "F 2.52 4.42 -0.33", "F 2.49 -4.52 -0.25", "Ti 0.72 -1.50 -1.47", "Ti 0.77 1.40 -1.49", "Ti -1.71 -0.08 -1.46"]}}, "as_the_other_functionals_relaxed_it": {"rev-vdW-DF2": {"lattice_longer_by_percent": 0.1, "binding": "Its Al is near enough to the surface's F for a long or partial bond.", "distance_from_its_Al_to_F_ang": 2.4}, "vdW-DF2": {"lattice_longer_by_percent": 2.5, "binding": "No atom of it is within bonding distance of the surface, and it has no ordinary hydrogen bond.", "distance_from_its_Al_to_F_ang": 2.49}}, "orbital_levels_from_the_vacuum_eV": {"about": "An empty level within 1.2 eV of the vacuum is left out.", "r²SCAN+rVV10": {"free_adsorbate": {"highest_filled": -6.88}}}, "runs_below": "They are those on the slab with its adsorbate, and any that ran out of memory. The references' had like inputs, and are left out with their warnings. The first steps were stopped after six on purpose, which the DFT code can call a failure.", "run_times": ["relaxations with a learned potential, and not DFT (118 atoms): 31 s on one shared H100.", "search for poses with the learned potential PET-MAD-S 1.6.0 and D3 (118 atoms): 765 s on 16 vCPUs (Intel Xeon).", "r²SCAN+rVV10 first steps from several poses in the DFT code, 3 runs (118 atoms): 579 to 1,200 s each on 8 vCPUs (AMD EPYC, Intel Xeon).", "r²SCAN+rVV10 relaxation, 3 runs (118 atoms): 197 to 309 s each on 8 vCPUs (AMD EPYC).", "run in the DFT code that needed more memory, 3 runs: 62 to 1,145 s each on 8 vCPUs (AMD EPYC).", "r²SCAN+rVV10 single point (118 atoms): 561 s on 16 vCPUs (AMD EPYC).", "r²SCAN+rVV10 single point, 2 runs (118 atoms): 807 to 817 s each on 8 vCPUs (AMD EPYC).", "rev-vdW-DF2 relaxation (118 atoms): 940 s on 8 vCPUs (AMD EPYC).", "rev-vdW-DF2 single point (118 atoms): 190 s on 8 vCPUs (AMD EPYC).", "vdW-DF2 relaxation (118 atoms): 480 s on 8 vCPUs (AMD EPYC).", "vdW-DF2 single point (118 atoms): 211 s on 8 vCPUs (AMD EPYC)."]}